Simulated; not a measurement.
{"formula": "RbSr2LaBr8", "space_group": "P2/m", "property": "effective masses", "method": {"name": "r²SCAN+rVV10 without spin–orbit coupling or phonons, as the bare bands' conductivity masses, averaged over each edge's carriers at 300 K", "program": "The DFT code and BoltzTraP2 26.3.1"}, "notes": ["A carrier's mass is the harmonic mean over directions.", "The distance to the next band is the least at one k-point, among the states within 0.1 eV of the edge.", "A density-of-states mass gives the effective density of states at 300 K, and can lie under the conductivity mass where a band isn't parabolic.", "Values are capped at 50 mₑ. A heavier mass is only rough, and the interpolation's noise can make it far too light.", "Coordinates of k are in the reciprocal axes of the conventional cell.", "The remaining notes are on the crystal's structure and ground state.", "The gap of a halide in r²SCAN+rVV10 is typically 25 to 35% too narrow, by our tests."], "caution": "Some of these results are doubtful; see the notes after them.", "structure": {"cell": {"a": 6.93, "b": 9.433, "c": 7.094, "beta": 90.06}, "sites": [["Rb", "1a", 0, 0, 0], ["Sr", "2l", 0.5, 0.2463, 0.5], ["La", "1b", 0, 0.5, 0], ["Br", "2m", 0.2557, 0, 0.6161], ["Br", "2n", 0.2489, 0.5, 0.6523], ["Br", "4o", 0.2561, 0.2803, 0.1461]], "relaxed_in": "r²SCAN+rVV10", "starting_structure": "a calculated one from the Alexandria database"}, "values": {"electron_mass_mₑ": "over 50", "electron_masses_by_direction_mₑ": {"at 12° from [101]": "over 50", "at 13° from [10−1]": "over 50", "along b": "over 50"}, "electron_density_of_states_mass_mₑ": 37, "effective_density_of_conduction_states_at_300_K_per_cm3": 5.5e+21, "conduction_bottom_at": "zone-boundary point k = (0.5, 0.5, −0.5)", "distance_to_the_next_conduction_band_eV": 0.03, "hole_mass_mₑ": 5.8, "hole_masses_by_direction_mₑ": {"at 21° from a": 2.3, "at 21° from the normal to the ab plane": 20, "along b": 40}, "hole_density_of_states_mass_mₑ": 8.0, "effective_density_of_valence_states_at_300_K_per_cm3": 5.7e+20, "valence_top_at": "near k = (0.1, 0.5, 0.22)", "distance_to_the_next_valence_band_eV": 0.18}, "ground_state": {"method": "r²SCAN+rVV10", "program": "dft", "energy_above_hull_meV_per_atom": 99, "magnetic_order": "none"}, "notes_on_the_results": {"notes": ["The conduction band comes within 0.02 eV of its bottom at a point near k = (0.1, 0.5, 0.22) too.", "Electrons, whose edge lies at the zone-boundary point k = (0.5, 0.5, −0.5): 640 mₑ at 12° from [101], 1000 at 13° from [10−1] and 5300 along b, with a harmonic mean of 1100. Their band comes within 0.02 eV of that edge at a point near k = (0.1, 0.5, 0.22), where the gap counts as direct. Their density-of-states mass, with all bands and valleys, is 36.5 mₑ. At the edge's own wavevector, the next band lies 0.04 eV higher. Among the states within 0.1 eV of the edge, that vertical distance falls to about 0.03 eV.", "HSE06 puts the conduction bottom at Γ, so the electrons' masses may differ from these.", "HSE06 puts the valence top at Γ, so the holes' masses may differ from these.", "With spin–orbit coupling the valence top is at Γ, so the holes' masses may differ from these."], "on_the_method": {"known_error": "We have no test on bands as narrow as its electrons' and holes', whose masses depend strongly on the functional, and whose real carriers often hop as small polarons."}}, "run_times": {"this_property": ["r²SCAN+rVV10 single point with band energies, 5 runs (12 atoms, 24 k-points): from 7 s (bands at 40 k-points) to 27 s (bands at 203 k-points) on 16 vCPUs, summing to 82 s.", "r²SCAN+rVV10 single point with band energies (12 atoms, 24 k-points, bands at 2 k-points): 16 s on 4 vCPUs (Intel Xeon).", "BoltzTraP2, band interpolation and Boltzmann transport (12 atoms, 11 bands, 390 irreducible k-points): 3 s on 4 vCPUs (AMD EPYC).", "Together these used 23 vCPU-minutes."]}}